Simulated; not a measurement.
{"formula": "VPt5P", "space_group": "P4/mmm", "property": "plasma frequency and Fermi velocity", "method": {"name": "r²SCAN", "program": "The DFT code and BoltzTraP2 26.3.1", "known_error": "In our tests on 28 metals, its plasma frequencies missed the measured ones by 13% in the median and were mostly too high, most of all in the magnets Fe and FeSn, at 1.7 and 2.6 times the measured."}, "notes": ["BoltzTraP2 interpolated the bands from 450 irreducible k-points. The sums over the Fermi surface are at 300 K, without spin–orbit coupling. The plasma frequency is Drude's, unscreened. All electrons are taken to have one mean free path λ, which isn't calculated. Correlations that make electrons heavier are left out.", "These are the figures of the magnetic order that is given, and can change much with that order.", "The remaining notes are on the crystal's structure and ground state.", "r²SCAN can give a metal moments that are too large, or that the real one lacks, and can choose the wrong order."], "values": {"plasma_frequency_eV": 3.36, "rms_fermi_velocity_1e5_m_per_s": 4.0, "resistivity_times_mean_free_path_1e-16_ohm_m2": 21.1, "lowest_plasma_frequency_eV": 3.08, "highest_plasma_frequency_eV": 3.5, "resistivity_times_mean_free_path_along_best_axis_1e-16_ohm_m2": 18.7, "resistivity_times_mean_free_path_along_worst_axis_1e-16_ohm_m2": 28.7, "spin_polarisation_of_current_percent": 14}, "structure": {"cell": {"a": 3.919, "c": 6.876}, "sites": [["V", "1a", 0, 0, 0], ["Pt", "1c", 0.5, 0.5, 0], ["Pt", "4i", 0, 0.5, 0.2886], ["P", "1d", 0.5, 0.5, 0.5]], "relaxed_in": "r²SCAN", "starting_structure": "a calculated one from the Alexandria database"}, "ground_state": {"method": "r²SCAN", "program": "dft", "energy_above_hull_meV_per_atom": 0, "magnetic_order": "ferromagnetic"}, "notes_on_the_results": {"notes": ["The plasma frequency is 3.50 eV in the ab plane and 3.08 along c, with a root mean square of 3.36.", "The resistivity times λ is 18.7 × 10⁻¹⁶ Ω m² in the ab plane and 28.7 along c, with a harmonic mean of 21.1.", "The mean plasma frequency is 2.54 eV for the majority spin and 2.20 eV for the minority spin, which add in squares. In these sums the two spins have 0.35 and 0.05 states per eV and atom, with root-mean-square velocities of 3.25 and 7.23 × 10⁵ m/s. With one relaxation time, the current's spin polarisation is 14%, in favour of the majority spin."]}, "run_times": {"this_property": ["r²SCAN single point with band energies, 5 runs (7 atoms, 968 k-points, spin-polarised): from 13 s (bands at 192 k-points) to 17 s (bands at 320 k-points) on 16 vCPUs (AMD EPYC), summing to 76 s.", "BoltzTraP2, band interpolation and Boltzmann transport, 3 runs (7 atoms): from 15 s (12 bands, 84 irreducible k-points) to 17 s (13 bands, 450 irreducible k-points) on 4 vCPUs (AMD EPYC), summing to 48 s.", "Together these used 23 vCPU-minutes."]}}